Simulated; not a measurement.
{"formula": "LaAgSn", "space_group": "P-6m2", "property": "band gap", "method": {"name": "HSE06, without phonons or spin–orbit coupling", "program": "dft", "known_error": "In our tests HSE06 closed several narrow gaps, of up to 0.3 eV, and an optical one of 0.75 eV. A zero can also be false where the real crystal has a lower symmetry."}, "caution": "The crystal's structure or ground state is in some doubt; see the notes after the results.", "values": {"band_gap_eV": 0.0, "band_gap_with_spin_orbit_eV": null}, "structure": {"cell": {"a": 4.815, "c": 7.997}, "sites": [["La", "1a", 0, 0, 0], ["La", "1b", 0, 0, 0.5], ["Ag", "2h", "1/3", "2/3", 0.2347], ["Sn", "2i", "2/3", "1/3", 0.2544]], "relaxed_in": "r²SCAN", "starting_structure": "a guess, made by putting other elements into a known structure and scaling its cell"}, "ground_state": {"method": "r²SCAN", "program": "dft", "energy_above_hull_meV_per_atom": 73, "band_gap_eV": 0.0, "band_gap_with_spin_orbit_eV": 0.0, "magnetic_order": "none", "kind_of_order_is_decided_in_this_method": false}, "notes_on_the_results": {"notes": ["HSE06 with spin–orbit coupling wasn't run, since so plain a metal would have no gap with it either.", "The remaining notes are on the crystal's structure and ground state.", "The crystal lies 73 meV per atom above another structure of this formula, one built by analogy with a form of PrAgSn, in space group P6_3mc."]}, "run_times": {"this_property": ["HSE06 single point with band energies (6 atoms, 144 k-points, bands at 6 k-points): 47 s on 16 vCPUs (Intel Xeon)."]}}